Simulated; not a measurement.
{"material": "amorphous Ti₀.₇Si₀.₃O₂ on GaN", "family": "amorphous insulators on GaN and silicon carbide", "design": {"channel": "GaN", "host": "Ti", "guest": "Si", "share": 0.3, "nitrogen": 0}, "what": "one cell of amorphous Ti₀.₇Si₀.₃O₂", "formula": "Ti25O72Si11", "method": "Quenched from the melt with the learned potential PET-MAD, which also gave the vibrations, and relaxed with its cell in r²SCAN (our DFT code). The gap with vibrations is from one snapshot, so its difference from the gap at rest is noisy. A gap is at Γ. It passes over one filled level for every 20 anions, and up to as many empty ones that are spread over fewer than ten atoms. The number of empty levels that are passed over is 3 in r²SCAN, 2 in HSE06, and in dielectric-dependent PBE0 2 at rest and 2 in the snapshot. So those four gaps may not all end on the same level. With 2 empty levels passed over in each, and the same filled ones, the gaps would be 3.63, 4.87, 6.01 and 5.73 eV. Our DFT code is version 0.2.0, and VASP is version 6.6.1, in our patched build r10. PET-MAD gives forces in two ways, as the gradient of its energy and by a quicker direct prediction, which needn't agree with it. This cell was quenched with the gradient, and the glasses in the method's own check against measurements with the direct forces. The optical permittivity is from r²SCAN in VASP.", "check_against_measurements": {"summary": "Barriers for holes were compared with 18 photoemission values from three groups, mostly of simple oxides on GaN. A change of insulator within one group's values was 0.63 eV off, against 1.03 eV for predicting no change, but among the metal oxides alone it was hardly better than predicting no change. Barriers for electrons failed the same check (1.6 eV off, no better than no change), and oxynitrides, the interface's own dipole and the other properties are unchecked.", "properties": {"barrier for holes": {"bar": "missed, with an error in a change of 0.63 eV, where 0.5 was allowed and predicting no change gives 1.03", "least_change_taken_as_resolved": "0.65 eV"}}, "failed": {"barrier for electrons": "an error in a change of 1.63 eV, against a bar of 0.50 and 1.60 for predicting no change"}}, "known_limit": "Against 12 measured cases on GaN and SiC, ten of this method's conduction edges were within about 0.8 eV, as often high as low. MgO's was about 3 eV too low, and that of an oxide of Al and Ti 1.5 eV too high. So a change in the barrier for electrons between insulators was no better than predicting none.", "caveats": ["By our own rule, a cell is partly crystallised if its cations' strongest Bragg peak is over half a perfect crystal's. Glassy ones have 0.15 to 0.4 of it, and some lie between.", "The hybrid's gaps of these glasses can miss those of real films by about 2 eV either way. Silica's is 9.9 eV against a measured 8.9 (Afanas'ev and Stesmans, 2000), and MgO's barriers on GaN are 2.3 eV for holes and 0.1 for electrons, against a measured 1.2 and 2.8 (Supardan and colleagues, 2019)."], "quench_ps": 14.4, "partly_crystallised": false, "density_g_cm3": 2.746, "optical_permittivity_zz": 3.483, "gap_ev": {"r2scan": 3.702, "hse06": 4.869, "dielectric_dependent_pbe0": 6.011, "dielectric_dependent_pbe0_with_vibrations": 5.731}, "cations": {"Si": {"anions_around": 4.0, "median_bond_angstrom": 1.618}, "Ti": {"anions_around": 4.92, "median_bond_angstrom": 1.855}}, "largest_force_left_ev_angstrom": 0.046, "structure_from_learned_potential": {"lattice_angstrom": [[11.871, 0.0, 0.0], [0.0, 11.871, 0.0], [0.0, 0.0, 11.871]], "sites_fractional": [["Ti", 0.5789, 0.3123, 0.7689], ["Si", 0.9379, 0.7291, 0.2878], ["Ti", 0.4286, 0.2849, 0.0187], ["O", 0.6702, 0.9829, 0.9182], ["Si", 0.0595, 0.3568, 0.8019], ["O", 0.6863, 0.9445, 0.1644], ["Si", 0.5705, 0.6541, 0.0766], ["O", 0.9967, 0.9499, 0.5438], ["O", 0.7024, 0.4039, 0.7487], ["O", 0.5183, 0.5853, 0.9732], ["O", 0.6059, 0.5753, 0.1818], ["Ti", 0.6152, 0.3011, 0.4801], ["O", 0.2745, 0.5651, 0.2311], ["O", 0.5487, 0.55, 0.7595], ["O", 0.9168, 0.6205, 0.3706], ["O", 0.0371, 0.2082, 0.2091], ["O", 0.3435, 0.3868, 0.0964], ["O", 0.5156, 0.0407, 0.295], ["Si", 0.3647, 0.7972, 0.1684], ["Ti", 0.1652, 0.3919, 0.427], ["Si", 0.0514, 0.0677, 0.5012], ["Ti", 0.9163, 0.327, 0.5568], ["O", 0.2193, 0.3289, 0.2953], ["O", 0.7447, 0.618, 0.6533], ["Ti", 0.4632, 0.1024, 0.4194], ["O", 0.4419, 0.7356, 0.8125], ["O", 0.4733, 0.1744, 0.1108], ["Si", 0.6882, 0.5407, 0.7549], ["Ti", 0.3882, 0.287, 0.5781], ["O", 0.1018, 0.0725, 0.3755], ["O", 0.8306, 0.2226, 0.3211], ["O", 0.9433, 0.1543, 0.516], ["O", 0.3391, 0.5458, 0.8597], ["O", 0.5121, 0.9435, 0.7364], ["O", 0.33, 0.1247, 0.3374], ["Ti", 0.5965, 0.538, 0.3316], ["O", 0.8722, 0.3725, 0.1281], ["Ti", 0.8261, 0.6069, 0.4975], ["O", 0.7845, 0.9899, 0.3903], ["Ti", 0.7158, 0.8858, 0.0285], ["Ti", 0.8306, 0.6865, 0.9426], ["O", 0.6267, 0.1684, 0.7568], ["O", 0.014, 0.3477, 0.4219], ["O", 0.7595, 0.9456, 0.6913], ["O", 0.8527, 0.8379, 0.0019], ["Ti", 0.178, 0.1638, 0.2724], ["Ti", 0.2891, 0.0245, 0.6319], ["O", 0.6936, 0.6074, 0.4233], ["O", 0.3209, 0.2161, 0.9405], ["O", 0.2877, 0.0845, 0.7701], ["O", 0.5341, 0.3299, 0.9139], ["Ti", 0.1963, 0.5965, 0.8283], ["O", 0.2572, 0.876, 0.6484], ["O", 0.0005, 0.8205, 0.369], ["O", 0.5859, 0.8264, 0.3755], ["O", 0.16, 0.0879, 0.5824], ["O", 0.8121, 0.7802, 0.2633], ["O", 0.3107, 0.7259, 0.4974], ["O", 0.5077, 0.7736, 0.5942], ["O", 0.1989, 0.5375, 0.4344], ["O", 0.4786, 0.7445, 0.1164], ["Ti", 0.3152, 0.6206, 0.3703], ["O", 0.6298, 0.1459, 0.4563], ["O", 0.1503, 0.5265, 0.0395], ["Ti", 0.9467, 0.3134, 0.2524], ["Ti", 0.7101, 0.8886, 0.3041], ["Ti", 0.455, 0.8182, 0.4551], ["O", 0.3757, 0.9293, 0.1461], ["O", 0.0015, 0.3599, 0.9262], ["O", 0.2302, 0.6611, 0.6972], ["O", 0.5386, 0.3491, 0.6103], ["O", 0.2406, 0.1114, 0.1516], ["O", 0.1073, 0.4832, 0.7822], ["Si", 0.9919, 0.8217, 0.5038], ["Ti", 0.9791, 0.4487, 0.0507], ["Ti", 0.2215, 0.4442, 0.1639], ["O", 0.8736, 0.7625, 0.5509], ["O", 0.6784, 0.7273, 0.0285], ["O", 0.0948, 0.7511, 0.5557], ["O", 0.2513, 0.7502, 0.1086], ["O", 0.3639, 0.7668, 0.3043], ["O", 0.4623, 0.2706, 0.4351], ["O", 0.9762, 0.3245, 0.6968], ["O", 0.7699, 0.2765, 0.5363], ["O", 0.0579, 0.4271, 0.1922], ["O", 0.3935, 0.1354, 0.5781], ["Ti", 0.3935, 0.0722, 0.1935], ["Si", 0.223, 0.7536, 0.6002], ["Si", 0.5215, 0.8064, 0.7258], ["Ti", 0.6471, 0.0144, 0.7719], ["O", 0.8781, 0.4737, 0.5431], ["O", 0.7451, 0.5802, 0.8722], ["O", 0.247, 0.333, 0.54], ["O", 0.409, 0.9567, 0.4851], ["O", 0.8775, 0.7502, 0.8043], ["O", 0.1614, 0.2666, 0.7961], ["Ti", 0.1228, 0.6803, 0.0651], ["Si", 0.4613, 0.6042, 0.851], ["O", 0.4534, 0.5616, 0.3887], ["O", 0.6484, 0.7763, 0.7691], ["Si", 0.2858, 0.2153, 0.8107], ["O", 0.9307, 0.5934, 0.0103], ["Ti", 0.7958, 0.1371, 0.4358], ["Ti", 0.7849, 0.7876, 0.696], ["O", 0.3822, 0.2875, 0.7405], ["O", 0.6371, 0.3958, 0.3623], ["O", 0.0194, 0.7089, 0.1811], ["O", 0.1269, 0.7067, 0.9152]]}, "structure_after_r2scan": {"lattice_angstrom": [[11.344, 0.159, 0.241], [0.159, 11.94, 0.227], [0.241, 0.227, 11.878]], "sites_fractional": [["Ti", 0.5785, 0.3102, 0.7614], ["Si", 0.9354, 0.7372, 0.2832], ["Ti", 0.4361, 0.2898, 0.0212], ["O", 0.6626, 0.9803, 0.9029], ["Si", 0.0487, 0.356, 0.8119], ["O", 0.6939, 0.9576, 0.1483], ["Si", 0.5751, 0.6494, 0.0739], ["O", 0.9977, 0.9459, 0.5347], ["O", 0.7062, 0.4046, 0.7383], ["O", 0.5186, 0.5843, 0.9752], ["O", 0.6314, 0.5684, 0.1705], ["Ti", 0.6179, 0.3019, 0.4772], ["O", 0.2455, 0.5961, 0.2063], ["O", 0.544, 0.5509, 0.7594], ["O", 0.9119, 0.6243, 0.3618], ["O", 0.0465, 0.2104, 0.2069], ["O", 0.3547, 0.3961, 0.1023], ["O", 0.5457, 0.0359, 0.3073], ["Si", 0.3709, 0.8117, 0.17], ["Ti", 0.1633, 0.39, 0.4216], ["Si", 0.0625, 0.0644, 0.5128], ["Ti", 0.9126, 0.3257, 0.5661], ["O", 0.2266, 0.329, 0.2933], ["O", 0.7391, 0.6256, 0.6482], ["Ti", 0.4713, 0.0996, 0.4289], ["O", 0.4282, 0.733, 0.818], ["O", 0.4977, 0.1815, 0.1129], ["Si", 0.6889, 0.5397, 0.7506], ["Ti", 0.3845, 0.2838, 0.581], ["O", 0.1168, 0.0806, 0.3861], ["O", 0.833, 0.2124, 0.336], ["O", 0.9495, 0.1516, 0.5343], ["O", 0.3342, 0.5356, 0.8723], ["O", 0.4835, 0.9434, 0.7257], ["O", 0.3485, 0.1289, 0.3355], ["Ti", 0.5994, 0.5342, 0.32], ["O", 0.861, 0.3707, 0.1447], ["Ti", 0.8178, 0.6073, 0.4922], ["O", 0.7824, 0.9887, 0.3916], ["Ti", 0.7177, 0.8898, 0.0179], ["Ti", 0.8305, 0.6875, 0.9315], ["O", 0.6207, 0.164, 0.7469], ["O", 0.0096, 0.3424, 0.4234], ["O", 0.7513, 0.9511, 0.668], ["O", 0.8589, 0.8362, 0.984], ["Ti", 0.1898, 0.1657, 0.2713], ["Ti", 0.3054, 0.0113, 0.6534], ["O", 0.6781, 0.6031, 0.4233], ["O", 0.3239, 0.2207, 0.9507], ["O", 0.2903, 0.0819, 0.7862], ["O", 0.5402, 0.3327, 0.9084], ["Ti", 0.1859, 0.5891, 0.8422], ["O", 0.2636, 0.862, 0.6538], ["O", 0.013, 0.8158, 0.3604], ["O", 0.5805, 0.82, 0.3669], ["O", 0.1691, 0.0715, 0.5976], ["O", 0.8088, 0.7984, 0.2622], ["O", 0.3126, 0.7112, 0.4982], ["O", 0.5063, 0.7689, 0.5959], ["O", 0.1875, 0.5381, 0.4184], ["O", 0.4739, 0.7248, 0.1318], ["Ti", 0.3014, 0.63, 0.3568], ["O", 0.6318, 0.1426, 0.4741], ["O", 0.1465, 0.518, 0.0322], ["Ti", 0.9443, 0.309, 0.2605], ["Ti", 0.6968, 0.9096, 0.2966], ["Ti", 0.4501, 0.8153, 0.4575], ["O", 0.4236, 0.9332, 0.1437], ["O", 0.9878, 0.353, 0.9386], ["O", 0.2265, 0.6504, 0.7054], ["O", 0.5346, 0.3563, 0.6034], ["O", 0.2628, 0.1036, 0.1561], ["O", 0.0895, 0.4845, 0.7936], ["Si", 0.9937, 0.82, 0.4951], ["Ti", 0.9706, 0.4474, 0.0572], ["Ti", 0.2175, 0.4545, 0.1593], ["O", 0.8662, 0.7646, 0.5362], ["O", 0.676, 0.7328, 0.0171], ["O", 0.0931, 0.7467, 0.5583], ["O", 0.2516, 0.794, 0.1039], ["O", 0.347, 0.7826, 0.3059], ["O", 0.4614, 0.2698, 0.4369], ["O", 0.9673, 0.3251, 0.7076], ["O", 0.7664, 0.2729, 0.547], ["O", 0.0524, 0.4302, 0.1999], ["O", 0.3992, 0.1314, 0.5862], ["Ti", 0.4232, 0.0738, 0.197], ["Si", 0.2237, 0.7442, 0.6068], ["Si", 0.5062, 0.8064, 0.7252], ["Ti", 0.6339, 0.0088, 0.7578], ["O", 0.8721, 0.4733, 0.5407], ["O", 0.7475, 0.5801, 0.8628], ["O", 0.2377, 0.3333, 0.5432], ["O", 0.4088, 0.956, 0.4892], ["O", 0.8808, 0.7509, 0.7862], ["O", 0.1596, 0.2682, 0.8053], ["Ti", 0.1466, 0.6853, 0.0817], ["Si", 0.4556, 0.6016, 0.8563], ["O", 0.4396, 0.556, 0.3553], ["O", 0.6401, 0.7909, 0.7694], ["Si", 0.2877, 0.2117, 0.8222], ["O", 0.9128, 0.5866, 0.0145], ["Ti", 0.8019, 0.1237, 0.4531], ["Ti", 0.7811, 0.7902, 0.6844], ["O", 0.3873, 0.2824, 0.7441], ["O", 0.6453, 0.393, 0.3534], ["O", 0.0159, 0.7136, 0.1701], ["O", 0.1321, 0.7052, 0.9305]]}, "run_times": ["r²SCAN and HSE06 on the channel's crystal in our DFT code (4 atoms): 11 s on 16 vCPUs (Intel Xeon).", "melt and quench of the insulator on the channel with PET-MAD, 10 runs (288 atoms): 928 to 2,780 s each on 16 vCPUs (AMD EPYC, Intel Xeon).", "r²SCAN relaxation of the stack in our DFT code, 10 runs (378 atoms): 370 to 605 s each on 16 vCPUs (AMD EPYC, Intel Xeon).", "melt, quench and vibrations of the glass with PET-MAD, on its energy's gradient, 6 runs (108 atoms): 2,874 to 3,163 s each on 4 vCPUs (Intel Xeon).", "r²SCAN relaxation of the glass in our DFT code, 6 runs (108 atoms): 190 to 304 s each on 16 vCPUs (AMD EPYC).", "levels of the glass in our DFT code, once with HSE06 and twice with dielectric-dependent PBE0, 6 runs (108 atoms): 334 to 1,108 s each on 16 vCPUs (AMD EPYC, Intel Xeon)."]}